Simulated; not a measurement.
{"formula": "KSCN", "space_group": "Pbcm", "property": "electric field gradients and quadrupole couplings", "method": {"name": "r²SCAN", "program": "dft", "known_error": "In our tests on 74 crystals, 83 quadrupole couplings of various elements lay typically 10% from the measured ones, and within 25% four times in five, though small ones can be far off."}, "notes": ["The gradients are for atoms at rest. Vzz is the tensor's principal value of largest size. A coupling is the size of eQVzz/h, for the isotope's tabulated quadrupole moment Q (Stone, IAEA, INDC(NDS)-0833, 2021).", "The remaining notes are on the crystal's structure and ground state.", "The gap in r²SCAN is typically 20 to 30% too narrow, by our tests."], "values": {"sites": {"K": {"Vzz_1e21_V_per_m2": -0.55, "asymmetry": 0.37, "isotope": "39K", "quadrupole_coupling_size_MHz": 0.797, "highest_NQR_line_MHz": 0.408}, "C": {"Vzz_1e21_V_per_m2": -3.63, "asymmetry": 0.0}, "N": {"Vzz_1e21_V_per_m2": -4.47, "asymmetry": 0.03, "Vzz_axis": "towards a neighbouring C", "isotope": "14N", "quadrupole_coupling_size_MHz": 2.21, "highest_NQR_line_MHz": 1.67}, "S": {"Vzz_1e21_V_per_m2": 21.8, "asymmetry": 0.01, "isotope": "33S", "quadrupole_coupling_size_MHz": 36.5, "highest_NQR_line_MHz": 18.3}}}, "structure": {"cell": {"a": 6.696, "b": 6.665, "c": 7.517}, "sites": [["K", "4c", 0.1967, 0.25, 0], ["C", "4d", 0.2313, 0.7102, 0.25], ["N", "4d", 0.1104, 0.5813, 0.25], ["S", "4d", 0.3975, 0.8887, 0.25]], "relaxed_in": "r²SCAN", "starting_structure": "a calculated one from the Materials Project"}, "ground_state": {"method": "r²SCAN", "program": "dft", "energy_above_hull_meV_per_atom": 34, "magnetic_order": "none"}, "notes_on_the_results": {"notes": ["Among the atoms of N, Vzz lies along 2 different directions.", "By Löwdin's projections, N's p orbital along the axis of Vzz holds 1.46 electrons, and the two across it 1.26 each on average. These counts move charge from anions to cations, so they compare only between sites with like neighbours, and to about 0.03 electron. In our tests an imbalance of under 0.2 electron followed the gradient poorly."]}, "run_times": {"this_property": ["r²SCAN single point with electric field gradients (16 atoms, 120 k-points): 16 s on 4 vCPUs (AMD EPYC).", "r²SCAN single point (16 atoms, 120 k-points): 21 s on 4 vCPUs (AMD EPYC).", "Together these used 2.5 vCPU-minutes."]}}